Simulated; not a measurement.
{"property": "core-level binding energies and their shifts (XPS)", "surface": "bare Pt(111)", "species": "What this step leaves on the surface.", "step": "Further dissociation, on bare Pt(111): first CoCp(CO)₂ dissociates at its bond to CO; and in this step the fragment gives CO to the face", "equation": "Co(C₅H₅)(CO)* → Co(C₅H₅)* + CO*", "notation": "A star marks what is bound to the surface. Cp is cyclopentadienyl and CO is carbonyl.", "molecules": ["CoCp(CO)₂, dicarbonyl(cyclopentadienyl)cobalt"], "structure_from": "r²SCAN+rVV10 in our DFT code relaxed it, after a search with a learned potential. In that functional the step's energy is -0.32 eV, where a negative one is downhill. That doesn't show that the step occurs, and the product may have lower forms.", "series": ["Core levels after a step on several surfaces: first CoCp(CO)₂ dissociates at its bond to CO; and in this step the fragment gives CO to the face, changing the surface", "Core levels after a step on bare Pt(111): CoCp(CO)₂ loses one CO after another, the first as it arrives from the gas, changing the number of ligands already lost"], "slab": "The slab was cut from the bulk crystal, with 4 atomic layers. The lowest 2 are held at the bulk's places. Here its cell has 64 Pt, Co, 7 C, 5 H and 2 O in all, on 1.07 nm², which makes 0.94 of the added species per nm².", "definition": "A binding energy is the energy that takes one electron out of that atom's core shell, with the other electrons relaxed and the nuclei held, as in the main line of an X-ray photoelectron spectrum (XPS). It counts from the Fermi level. For a shift from a gas, the clean face's work function is added. A shift is this line less the other, so that a positive one is a higher binding energy. Its initial-state part is the change in the depth of the shell's Kohn–Sham level without a hole, and its final-state part is the rest, which is negative where the hole is better screened. Satellites, multiplets and vibrations are left out.", "method": "Plane-wave PAW DFT in VASP 6.6.1, in r²SCAN, RPBE and PBEsol, all on that one structure, with a cutoff of 450 eV, real-space projectors, Gaussian smearing of 0.15 eV, a Γ-centred 3×3 mesh, and the Coulomb kernel cut off across the vacuum. The PAW files are Pt, Co, C, H and O. Each energy is the difference of two self-consistent total energies, with and without the hole (ΔSCF). The hole is spherical and has no spin, and the rest of the core is frozen. The runs are spin-polarised, with a free moment. The electron goes to the Fermi level. Our own classical correction, for a charge and its mirror image with the calculated dipole, takes out the repulsion of the hole's periodic images. Charges are Bader's, from critic2, and count the hole's own. They're only a rough guide to a shift, since a hole makes its atom's basin swell, and the border between two atoms of one element moves easily. So a species' gain of Bader electrons overstates what the hole draws from the slab, most of all where its atom is bonded to the surface. A bond here is a distance within about 0.4 Å of the sum of two covalent radii.", "scale": "The calculation gives only differences, so each functional is made to match one measured line of each element, which no shift depends on: Co 2p3/2 at 778.06 eV from the Fermi level in CoTe₂ (as given by Shelke et al., 2025); C 1s at 290.84 eV in CH4 gas (as given by Wang and Chong, 2025); O 1s at 539.9 eV in H2O gas (as given by Ozaki et al., 2016); Pt 4f7/2 at 71.07 eV from the Fermi level in platinum (as given by NIST Technical Note 1289).", "known_errors": "Our lab check was on faces of metals, clean and with atoms or small molecules. r²SCAN missed 19 measured shifts of the substrate's own top atoms by 0.07 eV on average, or 20% of their mean size (RPBE by 0.06 eV and PBEsol by 0.06 eV), and by 0.1 at most, and had the right sign in 15 of the 15 of 0.2 eV or more. It missed 34 binding energies by 0.20 eV on average, or 0.05% (RPBE by 0.26 eV and PBEsol by 0.27 eV), and by 0.7 at most. In a change of those from one species or surface to another it missed by 0.29 eV, or 23% of the changes' mean size. That met our own marks. It had no case like this one, with such a species on this sort of substrate, so these values' errors may be larger. A transition metal's own line in a compound is less sure: r²SCAN missed 6 measured shifts of Ti, Cr, Fe and Co between gases by 0.45 eV on average, or 18% (HSE06 by 0.30 eV). The scale of Co is set in a metallic crystal, and carries over to other materials less well. On such scales r²SCAN's binding energies of gases were off from measurements by -0.1 to +0.1 eV for Sn, -1.2 to -0.3 eV for Ti, -1.1 to -0.3 eV for Cr, +0.3 to +0.4 eV for Fe and +0.2 to +0.9 eV for Co (at most 0.3%), and no other element was tested. A distance between such a line and another element's has that error too, and shifts between like compounds should be surer. On the molecules by which we chose the PAW files, r²SCAN's shifts differed on average from those of all-electron PySCF, whose whole core relaxes, by 0.04 eV for Co (5%; 2 molecules; 0.17 eV in the final-state part alone), 0.05 eV for C (1%; 10 molecules; 0.03 eV in the final-state part alone), 0.03 eV for O (2%; 8 molecules; 0.05 eV in the final-state part alone) and 0.03 eV for Pt (2%; 3 molecules; 0.05 eV in the final-state part alone). In tests on Al, Cu or Ru, a line moved by 0.02 eV on average and 0.07 at most with the holes twice as far apart, at the same coverage (6 holes, in PBEsol); by 0.01 eV on average and 0.02 at most with a finer k-mesh (6 holes, in PBEsol); by 0.04 eV on average and 0.14 at most with a cutoff of 600 eV and exact projectors (6 holes, in r²SCAN). At the top of a tall species the holes' distance moved one by 0.11 eV. No thicker slab of a metal was tested. No shift of a surface species from a free molecule was checked against measurements, and such a one also has the error of the face's vacuum level. The lines are for this coverage, and include the field of the species in the other cells. In three PBEsol tests outside metals, a quarter of the coverage moved a line by 0.14 to 0.37 eV, or 14 to 27% of the species' change to the vacuum level. A line also depends on its structure: bonds 0.02 Å shorter moved one molecule's Hf 4f by 0.22 eV.", "doubts_on_the_structure": ["The program warned of the electronic state or energy of the path's end (unconfirmed state)."], "substrate": {"about": "Its own lines are of a hole in a supercell of 64 atoms of the bulk crystal, at the slab's calculated lattice. The scales' crystals have lattices of their own, so even a pure metal's line can differ a little from the one that sets its scale.", "binding_energy_eV": {"Pt 4f7/2": {"r²SCAN": 71.06, "RPBE": 71.06, "PBEsol": 71.06}}, "clean_face's_work_function_eV": {"r²SCAN": 5.79, "RPBE": 5.53, "PBEsol": 5.84}, "work_function_with_the_species_in_r²SCAN_eV": 5.12}, "lines": [{"line": "Co 2p3/2", "atom": "Co1", "which_is": "Co in C5H5Co, bonded to 5 C, and to 3 Pt of the surface", "atoms_like_it_with_itself": 1, "bond_lengths_ang": {"C": [2.04, 2.04, 2.04, 2.04, 2.05], "surface Pt": [2.42, 2.43, 2.54]}, "height_over_the_clean_face's_outermost_heavy_atom_ang": 1.9, "binding_energy_eV": {"r²SCAN": 778.43, "RPBE": 778.39, "PBEsol": 778.4}, "shifts": [{"from": "free CoCp(CO)2's Co bonded to 7 C", "eV": {"r²SCAN": -2.25, "RPBE": -2.41, "PBEsol": -2.19}, "initial-state_part_in_r²SCAN_eV": 0.94, "final-state_part_in_r²SCAN_eV": -3.19}], "in_r²SCAN": {"bader_charge_without_and_with_the_hole_e": [0.63, 0.46], "species'_gain_of_bader_electrons_with_the_hole": 1.11, "correction_for_the_hole's_images_already_included_eV": 0.0}}, {"line": "C 1s", "atom": "C2", "which_is": "C in CO, bonded to O, and to 3 Pt of the surface", "atoms_like_it_with_itself": 2, "bond_lengths_ang": {"O": [1.19], "surface Pt": [2.08, 2.09, 2.09]}, "height_over_the_clean_face's_outermost_heavy_atom_ang": 1.4, "binding_energy_eV": {"r²SCAN": 285.76, "RPBE": 285.71, "PBEsol": 285.9}, "shifts": [{"from": "free CoCp(CO)2's C bonded to O and Co", "eV": {"r²SCAN": -1.28, "RPBE": -1.3, "PBEsol": -1.14}, "initial-state_part_in_r²SCAN_eV": 1.65, "final-state_part_in_r²SCAN_eV": -2.93}], "in_r²SCAN": {"bader_charge_without_and_with_the_hole_e": [0.88, 0.12], "species'_gain_of_bader_electrons_with_the_hole": 1.2, "range_of_the_like_atoms'_initial-state_shifts_from_this_one_eV": [0.0, 0.09], "correction_for_the_hole's_images_already_included_eV": 0.0}}, {"line": "O 1s", "atom": "O3", "which_is": "O in CO, bonded to C", "atoms_like_it_with_itself": 2, "bond_lengths_ang": {"C": [1.19]}, "height_over_the_clean_face's_outermost_heavy_atom_ang": 2.6, "binding_energy_eV": {"r²SCAN": 530.38, "RPBE": 530.42, "PBEsol": 530.51}, "shifts": [{"from": "free CoCp(CO)2's O bonded to C", "eV": {"r²SCAN": -2.85, "RPBE": -2.92, "PBEsol": -2.74}, "initial-state_part_in_r²SCAN_eV": 0.21, "final-state_part_in_r²SCAN_eV": -3.06}], "in_r²SCAN": {"bader_charge_without_and_with_the_hole_e": [-1.1, -0.72], "species'_gain_of_bader_electrons_with_the_hole": 0.89, "correction_for_the_hole's_images_already_included_eV": 0.0}}, {"line": "C 1s", "atom": "C4", "which_is": "C in C5H5Co, bonded to H, 2 C and Co", "atoms_like_it_with_itself": 5, "bond_lengths_ang": {"H": [1.08], "C": [1.42, 1.43], "Co": [2.05]}, "height_over_the_clean_face's_outermost_heavy_atom_ang": 3.5, "binding_energy_eV": {"r²SCAN": 283.94, "RPBE": 283.94, "PBEsol": 283.98}, "shifts": [{"from": "free CoCp(CO)2's C bonded to H, 2 C and Co", "eV": {"r²SCAN": -1.18, "RPBE": -1.33, "PBEsol": -1.19}, "initial-state_part_in_r²SCAN_eV": 1.1, "final-state_part_in_r²SCAN_eV": -2.28}], "in_r²SCAN": {"bader_charge_without_and_with_the_hole_e": [-0.12, -1.23], "species'_gain_of_bader_electrons_with_the_hole": 0.85, "range_of_the_like_atoms'_initial-state_shifts_from_this_one_eV": [-0.03, 0.07], "correction_for_the_hole's_images_already_included_eV": -0.02}}, {"line": "Pt 4f7/2", "atom": "Pt5", "which_is": "surface Pt bonded to 9 Pt, and to C and Co of the species", "atoms_like_it_with_itself": 1, "bond_lengths_ang": {"Pt": "2.74 to 2.92", "species C": [2.13], "species Co": [2.54]}, "height_over_the_clean_face's_outermost_heavy_atom_ang": 0.2, "binding_energy_eV": {"r²SCAN": 71.41, "RPBE": 71.36, "PBEsol": 71.34}, "shifts": [{"from": "the substrate's own line", "eV": {"r²SCAN": 0.35, "RPBE": 0.3, "PBEsol": 0.28}, "initial-state_part_in_r²SCAN_eV": -0.02, "final-state_part_in_r²SCAN_eV": 0.37}], "in_r²SCAN": {"bader_charge_without_and_with_the_hole_e": [-0.04, 0.03], "correction_for_the_hole's_images_already_included_eV": 0.0}}, {"line": "Pt 4f7/2", "atom": "Pt6", "which_is": "surface Pt bonded to 9 Pt, and to C of the species", "atoms_like_it_with_itself": 5, "bond_lengths_ang": {"Pt": "2.72 to 2.88", "species C": [2.09]}, "height_over_the_clean_face's_outermost_heavy_atom_ang": 0.1, "binding_energy_eV": {"r²SCAN": 71.22, "RPBE": 71.17, "PBEsol": 71.15}, "shifts": [{"from": "the substrate's own line", "eV": {"r²SCAN": 0.16, "RPBE": 0.11, "PBEsol": 0.09}, "initial-state_part_in_r²SCAN_eV": -0.18, "final-state_part_in_r²SCAN_eV": 0.34}], "in_r²SCAN": {"bader_charge_without_and_with_the_hole_e": [0.03, 0.09], "range_of_the_like_atoms'_initial-state_shifts_from_this_one_eV": [-0.06, 0.06], "correction_for_the_hole's_images_already_included_eV": 0.0}}, {"line": "Pt 4f7/2", "atom": "Pt7", "which_is": "surface Pt bonded to 9 Pt, and to Co of the species", "atoms_like_it_with_itself": 2, "bond_lengths_ang": {"Pt": "2.74 to 2.81", "species Co": [2.43]}, "height_over_the_clean_face's_outermost_heavy_atom_ang": 0.0, "binding_energy_eV": {"r²SCAN": 71.09, "RPBE": 71.07, "PBEsol": 71.06}, "shifts": [{"from": "the substrate's own line", "eV": {"r²SCAN": 0.03, "RPBE": 0.0, "PBEsol": 0.0}, "initial-state_part_in_r²SCAN_eV": -0.15, "final-state_part_in_r²SCAN_eV": 0.18}], "in_r²SCAN": {"bader_charge_without_and_with_the_hole_e": [-0.14, -0.08], "range_of_the_like_atoms'_initial-state_shifts_from_this_one_eV": [0.0, 0.09], "correction_for_the_hole's_images_already_included_eV": 0.0}}], "agreement_of_the_functionals": {"shifts_whose_sign_they_agree_on": 5, "shifts_whose_sign_they_disagree_on": 0, "other_shifts_within_0.1_eV_of_zero_in_one_or_more": 2, "their_mean_span": "0.12 eV, or 11% of the shifts' mean size"}, "clean_face's_top_atoms'_binding_energies_in_r²SCAN_eV": ["Pt bonded to 9 Pt, 0.0 Å deep: 70.72", "Pt bonded to 12 Pt, 2.3 Å deep: 71.01"], "structure": {"about": "In Å, with z along the outward normal. The atoms with lines are numbered, and the rest of the species and the slab's nearest atoms follow.", "cell_ang": [[11.102, 0.0, 0.0], [-5.551, 9.615, 0.0], [0.0, 0.0, 21.0]], "atoms": ["Co1 0.00 0.00 0.00", "C2 -0.25 -4.68 -0.53", "O3 -0.24 -4.67 0.65", "C4 -0.11 -1.29 1.58", "Pt5 -1.62 0.91 -1.73", "Pt6 -1.67 -3.87 -1.82", "Pt7 -0.26 -1.47 -1.92", "C -1.04 -0.23 1.74", "C 1.20 -0.72 1.49", "C 1.07 0.70 1.59", "C -0.32 1.00 1.75", "H -2.11 -0.32 1.78", "H -0.34 -2.34 1.48", "H 2.11 -1.26 1.29", "H 1.87 1.42 1.50", "H -0.76 1.98 1.79", "C -3.11 1.77 -0.48", "O -3.18 1.81 0.70", "Pt -2.98 3.33 -1.83", "Pt -4.44 0.90 -1.83", "Pt -0.29 -6.31 -1.83", "Pt 1.17 -3.86 -1.83", "Pt 1.16 0.94 -1.90", "Pt -3.05 -1.53 -1.94", "Pt -4.41 -3.89 -1.93", "Pt -1.63 -0.67 -4.18", "Pt -0.24 -3.09 -4.20", "Pt 1.15 -0.68 -4.21", "Pt -3.06 -6.31 -1.94", "Pt 2.55 -1.49 -1.93", "Pt -2.99 -3.10 -4.21", "Pt -0.22 3.37 -1.93", "Pt -1.62 -5.49 -4.20", "Pt -3.00 1.71 -4.18", "Pt -0.26 1.71 -4.18"]}, "run_times": ["the ground state of a slab in VASP, in PBEsol and then RPBE and then r²SCAN (79 atoms): 5,138 s on 16 vCPUs (Intel Xeon).", "a core hole of a slab in VASP, in PBEsol and then RPBE and then r²SCAN, 7 runs (79 atoms): 3,838 to 5,643 s each on 16 vCPUs (AMD EPYC, Intel Xeon)."]}